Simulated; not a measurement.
{"molecule": "VS", "what": "How vanadium monosulfide ionises, takes up an electron and breaks into ions, in the gas", "formula": "SV", "about": "Each species is calculated as one molecule in vacuum, in its lowest form found. Molecules are chosen to fill series, and some have never been made.", "series": ["The ions of MS, in the gas", "Ions by the loss of S from MS, in the gas"], "method": {"program": "PySCF 2.15.1, with density fitting. Our own code converges most of its orbitals, by direct minimisation, moves the atoms, and does some of its sums in a faster order.", "structures": "Relaxed in ωB97X-D3(BJ) and def2-TZVP (def2-SVP on C and H past 12 atoms), with core potentials beyond Kr, and with diffuse s and p functions for an anion. Differences of its forces gave the harmonic vibrations. Hirshfeld's charges and spins rest on spherical, spin-restricted Hartree–Fock atoms in their ground configurations, with fractional fillings.", "search": "A neutral's shapes, conformers and spins were searched with the learned potential OrbMol-v2, and then with DFT. Each ion was relaxed in its likely spins, first in def2-SVP, from the neutral's structure, from forms that the potential proposed and, with up to 8 atoms, from stretched and bent ones. It's the lowest form that any start reached, even if its bonds changed. Other isomers weren't searched for, and may lie lower.", "energies": "Differences of single points on those structures, with all electrons and scalar relativity (X2C), in x2c-TZVPPall with diffuse s, p and d functions (on H, x2c-TZVPall with a diffuse s). Each electronic state is the lowest found in ωB97X-D3(BJ), and the other methods start from it. Open shells are unrestricted, and so is a singlet where that was found to lower it. The main method is ωB97M-V, whose VV10 term is added after convergence, and B2GP-PLYP is a double hybrid. Each species has the spin that is lowest in ωB97M-V, unless all three other functionals put another lower. PBE0, and r²SCAN more so, tend to spread a hole or an extra electron too widely, which makes such ions too stable. An anion counts only if it holds its electron, in ωB97M-V and at its own structure, since the energy of one that doesn't depends on the basis.", "CCSD(T)": "On BHandHLYP's determinant of the same state, in x2c-QZVPPall with diffuse s to f functions (on H, x2c-TZVPPall with diffuse s and p). The empty orbitals are cut to the natural ones with fillings over about 10⁻⁴, and MP2 adds the rest. The valence is correlated, with the outer core of groups 1 to 12 and the filled d shell of groups 13 and 14. It isn't extrapolated to a complete basis.", "shared_terms": "Every method's value includes the same spin–orbit shift, from two-component X2C with Boettger's screening, in a split-valence basis, with 30% exact and 70% non-collinear Slater exchange, whose spin part is scaled where a transition metal's spin would otherwise change. In tests that scaling itself lowered a state by up to 0.14 eV (2% of an ionisation energy), and which states had it isn't recorded. The shift can also miss much of a degenerate level's lowering, which matters most in small radicals of heavy metals. Adiabatic values and thresholds are for 0 K, with the same unscaled zero-point energies. Vertical ones have none. An affinity is positive where the anion lies below the neutral."}, "checks_against_measurements": ["On 24 measured vertical ionisation energies of transition metals' compounds (d⁰ and d¹⁰ halides and oxides, metallocenes and two carbonyls), ωB97M-V is off by a mean of 0.22 eV (2.3%), which passes the limit of 5% that was set beforehand, as do its trends. It had no case like this one, so this counts as unchecked.", "On 23 measured adiabatic ionisation energies of transition metals' compounds (small oxides, carbonyls, Cp compounds and three monofluorides), ωB97M-V is off by a mean of 0.22 eV (2.9%), which passes the limit of 5% that was set beforehand, as do its trends. It had no case like this one, so this counts as unchecked.", "On 36 measured adiabatic electron affinities of transition metals' compounds (mostly oxides and carbonyls, with only two halides), ωB97M-V is off by a mean of 0.20 eV (9.8%), which passes the limit of 12% that was set beforehand, as do its trends. It had no case like this one, so this counts as unchecked.", "On 14 measured vertical detachment energies (two thirds of them of metal halides' closed-shell anions), ωB97M-V is off by a mean of 0.13 eV (2.7%), but that is too few to judge. It gave no value for 1 more. Its mean signed error is -2.0%, and its largest is 0.22 eV. Its differences between related molecules are 17% off, and 5 of the 5 that are clearly not zero have the right sign. The other methods' mean errors are PBE0-D3(BJ) 11.1% on 14, r²SCAN-D4 15.0% on 14, B2GP-PLYP-D3(BJ) 5.4% on 14, CCSD(T) 1.2% on 14.", "On 16 measured thresholds of dissociative ionisation (of halomethanes, three hydrides and three carbonyls), ωB97M-V is off by a mean of 0.25 eV (2.1%), which passes the limit of 3% that was set beforehand, as do its trends. It had no case like this one, so this counts as unchecked.", "Vertical affinities and the other thresholds have no check of their own."], "check_of_the_search": "120 of these molecules, of up to 25 atoms, were drawn at random and calculated again from other starts, with twice the search. Of 63 main-group ones, 59 kept their ionisation energies and adiabatic affinity within 0.05 eV (about 0.5% of an ionisation energy), and in 1 a value changed by over 0.2 eV or only one search found the ion. Of 57 with a transition metal, 54 kept their ionisation energies and adiabatic affinity within 0.05 eV (about 0.5% of an ionisation energy), and in none a value changed by over 0.2 eV or only one search found the ion.", "check_in_a_second_code": "Psi4 1.11 repeated ωB97M-V's single points for 56 small molecules drawn at random, from its own first guess and with no search for the electronic state. Of 99 adiabatic ionisation energies and affinities, 88 agree within 0.02 eV (about 0.2% of an ionisation energy, or 1% of an affinity), and 9 differ by over 0.1 eV. In 8 of those Psi4's total energies are the higher, as they would be if it stopped in a higher state. The median difference is 0.3 meV. ", "doubts": ["Some of these results are doubtful; see the notes after them."], "ionisation": {"vertical_ionisation_energy": {"eV": {"ωB97M-V": 7.57, "PBE0-D3(BJ)": 7.7, "r²SCAN-D4": 7.8, "B2GP-PLYP-D3(BJ)": 7.65, "CCSD(T)": 7.59}, "agreement": "They agree on its sign, and span 0.23 eV (3% of ωB97M-V's).", "of_which_eV": {"spin–orbit": 0.0}}, "adiabatic_ionisation_energy": {"eV": {"ωB97M-V": 7.55, "PBE0-D3(BJ)": 7.69, "r²SCAN-D4": 7.8, "B2GP-PLYP-D3(BJ)": 7.56, "CCSD(T)": 7.55}, "agreement": "They agree on its sign, and span 0.25 eV (3% of ωB97M-V's).", "of_which_eV": {"zero-point": 0.0, "spin–orbit": 0.0}}, "the_ion's_relaxation_from_the_neutral's_structure_in_ωB97M-V_eV": -0.02, "the_orbital_that_is_emptied_in_ωB97M-V": {"percent_on": {"V 4s": 46, "V 3d": 44, "S 3p": 9}, "rms_radius_Å": 1.6, "without_that_electron_it_is_a": "triplet"}}, "attachment": {"vertical_electron_affinity": {"eV": {"ωB97M-V": 1.3, "PBE0-D3(BJ)": 1.13, "r²SCAN-D4": 1.06, "B2GP-PLYP-D3(BJ)": 1.15, "CCSD(T)": 1.27}, "agreement": "They agree on its sign, and span 0.24 eV (18% of ωB97M-V's).", "of_which_eV": {"spin–orbit": 0.0}}, "adiabatic_electron_affinity": {"eV": {"ωB97M-V": 1.36, "PBE0-D3(BJ)": 1.18, "r²SCAN-D4": 1.11, "B2GP-PLYP-D3(BJ)": 1.2, "CCSD(T)": 1.27}, "agreement": "They agree on its sign, and span 0.25 eV (18% of ωB97M-V's).", "of_which_eV": {"zero-point": 0.0, "spin–orbit": 0.0}}, "anion's_vertical_detachment_energy": {"eV": {"ωB97M-V": 1.41, "PBE0-D3(BJ)": 1.22, "r²SCAN-D4": 1.13, "B2GP-PLYP-D3(BJ)": 1.28, "CCSD(T)": 1.36}, "agreement": "They agree on its sign, and span 0.28 eV (20% of ωB97M-V's).", "of_which_eV": {"spin–orbit": 0.0}}, "the_ion's_relaxation_from_the_neutral's_structure_in_ωB97M-V_eV": -0.05, "the_extra_electron's_orbital_in_the_relaxed_anion_in_ωB97M-V": {"percent_on": {"V 4s": 70, "S 3p": 4, "beyond the free atoms' filled and partly filled shells": 20}, "rms_radius_Å": 2.4, "without_that_electron_it_is_a": "quartet"}}, "breaking": {"a_threshold_is": "The least energy that an electron has to bring, for two parts at rest in their lowest forms. An ion can appear later than that, since no barrier or rate of breaking is calculated, and attachment happens only at the molecule's resonances, which aren't calculated either. A negative threshold means that the step gives out energy. To break a bond into neutrals or an ion pair, an electron usually has to excite the molecule first, which can take several eV more than the energy given. Only the breaks that are listed were calculated, and another, such as one within a ligand or the loss of H2 or HX, may need less.", "breaks": [{"parts": [{"species": "V", "name": "vanadium atom", "spins": {"V": "quartet", "V⁺": "quintet", "V⁻": "quintet"}, "in_ωB97M-V_eV": {"adiabatic ionisation energy": 6.62, "adiabatic electron affinity": 0.45}}, {"species": "S", "name": "sulfur atom", "spins": {"S": "triplet", "S⁺": "quartet", "S⁻": "doublet"}, "in_ωB97M-V_eV": {"adiabatic ionisation energy": 10.38, "adiabatic electron affinity": 2.13}}], "thresholds": [{"bond dissociation energy at 0 K": "VS → V + S", "eV": {"ωB97M-V": 4.1, "PBE0-D3(BJ)": 4.71, "r²SCAN-D4": 5.15, "B2GP-PLYP-D3(BJ)": 4.12, "CCSD(T)": 4.34}, "agreement": "They agree on its sign, and span 1.05 eV (26% of ωB97M-V's).", "of_which_eV": {"zero-point": -0.04, "spin–orbit": -0.03}}, {"dissociative ionisation": "e⁻ + VS → V⁺ + S + 2 e⁻", "eV": {"ωB97M-V": 10.73, "PBE0-D3(BJ)": 11.07, "r²SCAN-D4": 11.53, "B2GP-PLYP-D3(BJ)": 10.8, "CCSD(T)": 11.2}, "agreement": "They agree on its sign, and span 0.80 eV (7% of ωB97M-V's).", "of_which_eV": {"zero-point": -0.04, "spin–orbit": -0.01}, "dissociation_energy_of_VS⁺_into_these_in_ωB97M-V_eV": 3.18}, {"dissociative ionisation": "e⁻ + VS → V + S⁺ + 2 e⁻", "eV": {"ωB97M-V": 14.49, "PBE0-D3(BJ)": 15.1, "r²SCAN-D4": 15.52, "B2GP-PLYP-D3(BJ)": 14.39, "CCSD(T)": 14.59}, "agreement": "They agree on its sign, and span 1.13 eV (8% of ωB97M-V's).", "of_which_eV": {"zero-point": -0.04, "spin–orbit": -0.03}, "dissociation_energy_of_VS⁺_into_these_in_ωB97M-V_eV": 6.94}, {"dissociative attachment": "e⁻ + VS → V⁻ + S", "eV": {"ωB97M-V": 3.65, "PBE0-D3(BJ)": 3.91, "r²SCAN-D4": 4.24, "B2GP-PLYP-D3(BJ)": 3.79, "CCSD(T)": 3.97}, "agreement": "They agree on its sign, and span 0.59 eV (16% of ωB97M-V's).", "of_which_eV": {"zero-point": -0.04, "spin–orbit": -0.01}, "dissociation_energy_of_VS⁻_into_these_in_ωB97M-V_eV": 5.01}, {"dissociative attachment": "e⁻ + VS → V + S⁻", "eV": {"ωB97M-V": 1.98, "PBE0-D3(BJ)": 2.64, "r²SCAN-D4": 3.02, "B2GP-PLYP-D3(BJ)": 2.12, "CCSD(T)": 2.32}, "agreement": "They agree on its sign, and span 1.04 eV (53% of ωB97M-V's).", "of_which_eV": {"zero-point": -0.04, "spin–orbit": -0.05}, "dissociation_energy_of_VS⁻_into_these_in_ωB97M-V_eV": 3.33}, {"ion pair": "e⁻ + VS → V⁺ + S⁻ + e⁻", "eV": {"ωB97M-V": 8.6, "PBE0-D3(BJ)": 9.0, "r²SCAN-D4": 9.4, "B2GP-PLYP-D3(BJ)": 8.8, "CCSD(T)": 9.18}, "agreement": "They agree on its sign, and span 0.80 eV (9% of ωB97M-V's).", "of_which_eV": {"zero-point": -0.04, "spin–orbit": -0.02}}]}], "notes": ["In ωB97M-V the lowest dissociative ionisation here is e⁻ + VS → V⁺ + S + 2 e⁻, at 10.73 eV. It's the lowest in the other methods too.", "In ωB97M-V the lowest dissociative attachment here is e⁻ + VS → V + S⁻, at 1.98 eV. It's the lowest in the other methods too."]}, "structures": [{"species": "VS", "spin": "quartet", "⟨S²⟩_in_ωB97M-V": 3.86, "spins_relaxed": ["doublet", "quartet"], "starts_relaxed": {"by the learned potential": 14, "by DFT": 6}, "in_ωB97X-D3(BJ)": {"parts": [{"part": "V", "count": 1, "Hirshfeld_charge_e": 0.38, "Hirshfeld_spin": 3.26}, {"part": "S", "count": 1, "distances_Å": {"V–S": 2.033}, "Hirshfeld_charge_e": -0.38, "Hirshfeld_spin": -0.26}], "zero_point_energy_eV": 0.036, "harmonic_wavenumbers_cm⁻¹": "578", "atoms_Å": "V 0.000 0.000 0.000; S -0.100 0.662 1.920"}}, {"species": "VS⁺", "spin": "triplet", "⟨S²⟩_in_ωB97M-V": 2.34, "spins_relaxed": ["singlet", "triplet", "quintet"], "starts_relaxed": {"by DFT": 9}, "in_ωB97X-D3(BJ)": {"parts": [{"part": "V", "count": 1, "Hirshfeld_charge_e": 0.97, "Hirshfeld_spin": 2.65}, {"part": "S", "count": 1, "distances_Å": {"V–S": 1.987}, "Hirshfeld_charge_e": 0.03, "Hirshfeld_spin": -0.65}], "zero_point_energy_eV": 0.035, "harmonic_wavenumbers_cm⁻¹": "561", "atoms_Å": "V 0.000 0.000 0.000; S -0.089 0.627 1.884"}}, {"species": "VS⁻", "spin": "triplet", "⟨S²⟩_in_ωB97M-V": 2.66, "spins_relaxed": ["singlet", "triplet", "quintet"], "electronic_energies_of_other_low_spins_over_this_one_eV": {"quintet": {"ωB97M-V": 0.12, "PBE0-D3(BJ)": -0.02, "r²SCAN-D4": -0.09, "B2GP-PLYP-D3(BJ)": 0.1}}, "starts_relaxed": {"by DFT": 12}, "in_ωB97X-D3(BJ)": {"parts": [{"part": "V", "count": 1, "Hirshfeld_charge_e": -0.37, "Hirshfeld_spin": 2.16}, {"part": "S", "count": 1, "distances_Å": {"V–S": 2.109}, "Hirshfeld_charge_e": -0.63, "Hirshfeld_spin": -0.16}], "zero_point_energy_eV": 0.031, "harmonic_wavenumbers_cm⁻¹": "500", "atoms_Å": "V 0.000 0.000 0.000; S -0.094 0.665 1.999"}}], "notes_on_the_results": {"doubts": ["ωB97M-V is 0.58 eV from CCSD(T) for e⁻ + VS → V⁺ + S⁻ + e⁻ (and over 0.35 eV for 1 more threshold), so the main value is unsure.", "CCSD(T) is unsure, since its triples move it by 0.79 eV for e⁻ + VS → V⁺ + S + 2 e⁻ (and over 0.6 eV for 3 more thresholds).", "In ωB97M-V, VS⁺ is a mixture of spins (⟨S²⟩ is 2.34, against 2.00 for a pure triplet), and no energy is corrected for that.", "The methods disagree on the spin of VS⁻: the quintet is lower in PBE0-D3(BJ) and r²SCAN-D4, by up to 0.09 eV. The relaxed VS⁻ is taken as the triplet in every method.", "In ωB97M-V, VS⁻ is a mixture of spins (⟨S²⟩ is 2.66, against 2.00 for a pure triplet), and no energy is corrected for that.", "The methods disagree on the spin of V: the sextet is lower in PBE0-D3(BJ) and r²SCAN-D4, by up to 0.53 eV. The relaxed V is taken as the quartet in every method.", "In ωB97M-V, VS⁺ at the neutral's structure is a mixture of spins (⟨S²⟩ is 2.44, against 2.00 for a pure triplet), and no energy is corrected for that.", "In ωB97M-V, VS⁻ at the neutral's structure is a mixture of spins (⟨S²⟩ is 2.58, against 2.00 for a pure triplet), and no energy is corrected for that."]}, "run_times": ["search over shapes, conformers and spins, with the learned potential OrbMol-v2 (2 atoms): 13 s on 4 vCPUs (AMD EPYC).", "ωB97X-D3(BJ) relaxations of a neutral species, with its vibrations, and its single points in four functionals and with spin–orbit coupling, and its ions at that structure, its Hartree–Fock orbitals and its dipole in small fields, in PySCF, 3 runs (1 to 2 atoms): 23 to 236 s each on 4 vCPUs (AMD EPYC, Intel Xeon).", "CCSD(T) in a quadruple-zeta basis, in PySCF, 9 runs (1 to 2 atoms): 6 to 206 s each on 4 vCPUs (AMD EPYC).", "ωB97X-D3(BJ) relaxations of a cation, with its vibrations, and its single points in four functionals and with spin–orbit coupling, in PySCF, 3 runs (1 to 2 atoms): 10 to 169 s each on 4 vCPUs (AMD EPYC).", "ωB97X-D3(BJ) relaxations of an anion, with its vibrations, and its single points in four functionals and with spin–orbit coupling, in PySCF, 3 runs (1 to 2 atoms): 16 to 331 s each on 4 vCPUs (AMD EPYC)."]}